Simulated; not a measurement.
{"property": "binding energies and charge levels of a defect pair", "host": "rock-salt MgO", "formula": "MgO", "space_group": "Fm-3m", "defect": "N on a site of O next to a vacancy of Mg", "symbol": "N_O–v_Mg", "method": "The defects' values and the gaps are calculated by DFT, and not measured. The main ones are the hybrid HSE06's, with PBE0's and r²SCAN's beside them where those were obtained. The program is the DFT code (and for some runs version 0.2.0), a plane-wave PAW code, at 420 eV, with one mean-value k-point in each supercell. In every functional the cell is held at r²SCAN's lattice, and the host's sites and the distances between them are r²SCAN's. At each charge r²SCAN relaxed many starts in the small cell (sites, bonds made or broken, spins and random moves), and the best of those in the main cell. HSE06 then relaxed the best few at the charges that might be stable, with further starts where a carrier might settle on one atom. PBE0, whose gap is wider, relaxed HSE06's lowest states again. Charged cells have Kumagai and Oba's correction (Phys. Rev. B 89, 195205), by our own code, with the static permittivity. Band edges are the perfect crystal's in the same functional, a hybrid's from a coarse mesh plus r²SCAN's change to a fine one, and they aren't shifted to the measured gap. As a check of the size, r²SCAN's lowest structures were relaxed again in the large cell. There is no spin–orbit coupling, dispersion term or vibrational energy. Each run's spin is collinear and fixed. Open shells with no net spin were tried only on dangling bonds in a covalent crystal, or where some moments had turned over by themselves. Holes on separate anions were mostly tried only with parallel spins, so their net spin is undecided.", "known_error": "Against 60 measured levels of pairs, most of them in Si and none a deep one in an oxide, this method's HSE06 missed by 0.09 eV on average and by at most 0.42, so close levels or spins may be in the wrong order, and 14 of the 60 came out metastable or at or beyond a band's edge. Against 18 measured binding energies HSE06 missed by 0.21 eV on average and by at most 0.74, nearly always binding too strongly. Other functionals' values weren't checked against measurements. Levels in wide-gap oxides and nitrides are probably less sure, since they move with the share of exact exchange. The large cell moved about 95% of r²SCAN's levels and bindings by 0.09 eV or less, though it tends to move a layered host's further. Searching 61 defects again, with three times the random moves, found a lower state in HSE06 for 5 of them, by 0.2 to 0.5 eV, and at 7 of 183 stable charges.", "definitions": "The two parts are nearest neighbours of their kinds of site, and an interstitial lies beside its partner or on an atom beside it. A binding energy is the separate parts' energy less the pair's, so it's positive where they attract. At a fixed charge the parts share it in the cheapest way that their counted states allow, which may leave a hole (h⁺) or an electron (e⁻) to the crystal. At a given Fermi level each has its own stable charge, and electrons come and go at that level. A neutral defect is the lowest of its neutral state and its charged ones with their carriers given to the crystal, at the band's edge or self-trapped. Each charge has the lowest sites, shape and spin that were found for it, so a level may join states on unlike sites. Levels are thermodynamic. Stable charges, structures and unlabelled values are HSE06's. A level at or just beyond an edge is of a localised state, and may lie inside the real gap, above all where HSE06's is too narrow. Another functional's values are for the same charges, from its own valence band, and may lie outside its own gap. They're left out where no such state was obtained in it, or its lowest isn't counted. A state isn't counted if a carrier has over 30% of its weight spread on the far half of the atoms, so shallow, hydrogen-like levels are missing, and such a donor or acceptor shows as charged across the gap. Nor is one in which the host breaks down at an extreme charge, by joining its anions with more holes than the parts bring or by further atoms leaving their sites, though most that have a milder charge's shape do count, as do most pairs with v_O at +2. Such states weren't searched in full. A state's energy is its cell's less the perfect cell's, with its electrons exchanged at the valence band's top and no reservoir for its atoms. Its nearest atoms are in Å from its middle. An atom's moment is the spin in its share of the cell, which can be a neighbour's dangling bond's. A small v is a vacancy.", "notes_with_values_in_HSE06_unless_they_name_another_method": ["Some of these results are doubtful; see the notes after them."], "band_gap_eV": {"HSE06": 6.54, "PBE0": 7.28, "r2SCAN": 5.68}, "binding_energies": {"at_fixed_charge": [{"reaction": "N_O(+4) + v_Mg(+1) → N_O–v_Mg(+5)", "binding_eV": {"HSE06": 5.36, "PBE0": 5.39, "r2SCAN": 3.86, "r2SCAN_in_the_large_cell": 3.77}}, {"reaction": "N_O(+3) + v_Mg(0) → N_O–v_Mg(+3)", "binding_eV": {"HSE06": 5.13, "PBE0": 5.15}}, {"reaction": "N_O(+1) + v_Mg(0) → N_O–v_Mg(+1)", "binding_eV": {"HSE06": 3.7, "PBE0": 3.71, "r2SCAN": 2.64, "r2SCAN_in_the_large_cell": 2.64}}, {"reaction": "N_O(+1) + v_Mg(-2) → N_O–v_Mg(-1)", "binding_eV": {"HSE06": 1.49, "PBE0": 1.5, "r2SCAN": 1.42, "r2SCAN_in_the_large_cell": 1.38}}, {"reaction": "N_O(0) + v_Mg(-2) → N_O–v_Mg(-2)", "binding_eV": {"HSE06": 0.31, "PBE0": 0.31, "r2SCAN": 0.29, "r2SCAN_in_the_large_cell": 0.28}}, {"reaction": "N_O(-1) + v_Mg(-2) → N_O–v_Mg(-3)", "binding_eV": {"HSE06": -1.63, "PBE0": -1.63, "r2SCAN": -1.64, "r2SCAN_in_the_large_cell": -1.61}}], "by_fermi_level_in_HSE06": [{"fermi_level": "the valence band's top", "reaction": "N_O(+4) + v_Mg(+2) + e⁻ → N_O–v_Mg(+5)", "binding_eV": {"HSE06": 5.32}}, {"fermi_level": "mid-gap", "reaction": "N_O(-1) + v_Mg(-2) → N_O–v_Mg(-2) + e⁻", "binding_eV": {"HSE06": -0.52}}, {"fermi_level": "the conduction band's bottom", "reaction": "N_O(-1) + v_Mg(-2) → N_O–v_Mg(-3)", "binding_eV": {"HSE06": -1.63}}], "between_neutral_defects_in_HSE06": {"binding_eV": {"HSE06": 2.23}, "with_their_carriers_in_the_crystal": []}, "further_apart_in_r2SCAN": {"charge": -3, "about": "Some pairings beyond nearest neighbours, on the nearest pair's kinds of site, each relaxed once at its spin, with no search. A negative energy means that it's bound more strongly.", "pairings": [{"sites_apart_Å": 3.64, "energy_above_the_nearest_pair_eV": {"r2SCAN": -0.94}}, {"sites_apart_Å": 4.7, "energy_above_the_nearest_pair_eV": {"r2SCAN": -0.98}}, {"sites_apart_Å": 4.7, "energy_above_the_nearest_pair_eV": {"r2SCAN": -0.97}}]}}, "stable_charges_in_HSE06": [5, 3, 1, -1, -2, -3], "charge_transition_levels": [{"transition": "(+5/+3)", "above_valence_band_eV": {"HSE06": 0.39, "PBE0": 0.76}, "below_conduction_band_in_HSE06_eV": 6.15}, {"transition": "(+3/+1)", "above_valence_band_eV": {"HSE06": 1.01, "PBE0": 1.38}, "below_conduction_band_in_HSE06_eV": 5.53}, {"transition": "(+1/-1)", "above_valence_band_eV": {"HSE06": 2.01, "PBE0": 2.39, "r2SCAN": 1.08, "r2SCAN_in_the_large_cell": 1.09}, "below_conduction_band_in_HSE06_eV": 4.53}, {"transition": "(-1/-2)", "above_valence_band_eV": {"HSE06": 2.25, "PBE0": 2.64, "r2SCAN": 1.56, "r2SCAN_in_the_large_cell": 1.53}, "below_conduction_band_in_HSE06_eV": 4.29}, {"transition": "(-2/-3)", "above_valence_band_eV": {"HSE06": 4.38, "PBE0": 4.77, "r2SCAN": 3.69, "r2SCAN_in_the_large_cell": 3.65}, "below_conduction_band_in_HSE06_eV": 2.16}], "levels_of_metastable_charges_between": [{"transition": "(+5/+4)", "above_valence_band_eV": {"HSE06": 0.69, "r2SCAN": -0.3}, "below_conduction_band_in_HSE06_eV": 5.85}, {"transition": "(+4/+3)", "above_valence_band_eV": {"HSE06": 0.08}, "below_conduction_band_in_HSE06_eV": 6.46}, {"transition": "(+3/+2)", "above_valence_band_eV": {"HSE06": 1.23}, "below_conduction_band_in_HSE06_eV": 5.31}, {"transition": "(+2/+1)", "above_valence_band_eV": {"HSE06": 0.78}, "below_conduction_band_in_HSE06_eV": 5.76}, {"transition": "(+1/0)", "above_valence_band_eV": {"HSE06": 2.54, "r2SCAN": 1.62}, "below_conduction_band_in_HSE06_eV": 4.0}, {"transition": "(0/-1)", "above_valence_band_eV": {"HSE06": 1.48, "r2SCAN": 0.55}, "below_conduction_band_in_HSE06_eV": 5.06}], "parts_alone": {"N_O": {"stable_charges_in_HSE06": [4, 3, 1, 0, -1], "charge_transition_levels": [{"transition": "(+4/+3)", "above_valence_band_eV": {"HSE06": 0.21, "PBE0": 0.58, "r2SCAN": -0.62, "r2SCAN_in_the_large_cell": -0.57}, "below_conduction_band_in_HSE06_eV": 6.33}, {"transition": "(+3/+1)", "above_valence_band_eV": {"HSE06": 0.29, "PBE0": 0.66, "r2SCAN": -0.79, "r2SCAN_in_the_large_cell": -0.75}, "below_conduction_band_in_HSE06_eV": 6.25}, {"transition": "(+1/0)", "above_valence_band_eV": {"HSE06": 1.07, "PBE0": 1.45, "r2SCAN": 0.42, "r2SCAN_in_the_large_cell": 0.43}, "below_conduction_band_in_HSE06_eV": 5.47}, {"transition": "(0/-1)", "above_valence_band_eV": {"HSE06": 2.45, "PBE0": 2.84, "r2SCAN": 1.77, "r2SCAN_in_the_large_cell": 1.76}, "below_conduction_band_in_HSE06_eV": 4.1}], "levels_of_metastable_charges_between": [{"transition": "(+3/+2)", "above_valence_band_eV": {"HSE06": 0.45, "PBE0": 0.82, "r2SCAN": -0.57, "r2SCAN_in_the_large_cell": -0.53}, "below_conduction_band_in_HSE06_eV": 6.09}, {"transition": "(+2/+1)", "above_valence_band_eV": {"HSE06": 0.12, "PBE0": 0.5, "r2SCAN": -1.01, "r2SCAN_in_the_large_cell": -0.98}, "below_conduction_band_in_HSE06_eV": 6.42}]}, "v_Mg": {"stable_charges_in_HSE06": [2, 1, 0, -1, -2], "charge_transition_levels": [{"transition": "(+2/+1)", "above_valence_band_eV": {"HSE06": 0.03, "PBE0": 0.4, "r2SCAN": -0.37, "r2SCAN_in_the_large_cell": -0.3}, "below_conduction_band_in_HSE06_eV": 6.51}, {"transition": "(+1/0)", "above_valence_band_eV": {"HSE06": 0.34, "PBE0": 0.7, "r2SCAN": -0.09, "r2SCAN_in_the_large_cell": -0.07}, "below_conduction_band_in_HSE06_eV": 6.2}, {"transition": "(0/-1)", "above_valence_band_eV": {"HSE06": 0.75, "PBE0": 1.13, "r2SCAN": 0.28, "r2SCAN_in_the_large_cell": 0.27}, "below_conduction_band_in_HSE06_eV": 5.79}, {"transition": "(-1/-2)", "above_valence_band_eV": {"HSE06": 1.06, "PBE0": 1.43, "r2SCAN": 0.66, "r2SCAN_in_the_large_cell": 0.65}, "below_conduction_band_in_HSE06_eV": 5.48}]}}, "states": [{"method": "HSE06", "charge": 6, "stable_for_fermi_levels_eV": null, "net_spin_μB": 1, "structure": "One O lies 0.90 Å from a 6-fold site of Mg, with 1 N at 1.34 Å, 5 O at 2.21 to 2.68 Å and 3 Mg at 2.30 to 2.61 Å. One N lies 0.49 Å from a 6-fold site of Mg, with 4 O at 1.34 to 1.39 Å. A 6-fold site of O is empty, 1.61 Å from the O and 2.36 Å from the N. A 6-fold site of O is empty, 1.65 Å from the O and 2.37 Å from the N. The two empty sites are 2.97 Å apart. Those two atoms are 1.34 Å apart. Of the host's other atoms, these have drawn apart: Mg–O from 2.10 to 2.89 Å and O–Mg from 2.10 to 2.87 Å. Its largest moments, in μB, are 0.73 on O and 0.16 on O.", "energy_eV": {"HSE06": 2114.475}, "of_which_Kumagai_Oba_correction_eV": 5.508}, {"method": "HSE06", "charge": 5, "stable_for_fermi_levels_eV": [0.0, 0.39], "net_spin_μB": 0, "structure": "One N lies 0.55 Å from a 6-fold site of Mg, with 4 O at 1.35 to 1.41 Å. A 6-fold site of O is empty, 2.43 Å from the N. Of the host's other atoms, these have drawn apart: Mg–O from 2.10 to 3.25 Å, O–Mg from 2.10 to 2.78 Å and Mg–O from 2.10 to 3.26 Å.", "energy_eV": {"HSE06": 2113.287}, "of_which_Kumagai_Oba_correction_eV": 3.696, "nearest_atoms": ["N 0.00 -1.19 0.24", "O -1.16 -0.66 -0.20", "O 1.17 -0.66 -0.19", "O 0.00 -2.54 -0.06", "O 0.00 -1.02 1.64", "Mg -2.23 1.30 -0.24", "Mg 2.22 1.30 -0.23", "Mg 0.00 1.29 2.05", "Mg 0.00 1.13 -2.55", "Mg 0.00 3.52 -0.25", "Mg 0.00 -3.14 2.00", "Mg -2.16 -0.91 1.97", "Mg 2.16 -0.91 1.97", "O 0.00 -0.90 -2.60", "O -2.01 1.15 1.79", "O 2.01 1.15 1.80", "O 2.04 1.16 -2.25", "O -2.04 1.16 -2.26", "O 0.00 3.23 -2.29", "O 0.00 3.27 1.81", "O -2.05 3.27 -0.24", "O 2.05 3.27 -0.22", "Mg 2.17 -3.13 -0.23", "Mg -2.17 -3.12 -0.23"]}, {"method": "HSE06", "charge": 4, "stable_for_fermi_levels_eV": null, "net_spin_μB": 1, "structure": "One N lies 0.44 Å from a 6-fold site of Mg, with 3 O at 1.31 to 1.34 Å. A 6-fold site of O is empty, 2.53 Å from the N. Of the host's other atoms, these have drawn apart: Mg–O from 2.10 to 3.24 Å and Mg–O from 2.10 to 3.24 Å. Its largest moments, in μB, are 0.56 on N, 0.12 on O, 0.12 on O and 0.10 on O.", "energy_eV": {"HSE06": 2113.979}, "of_which_Kumagai_Oba_correction_eV": 2.27}, {"method": "HSE06", "charge": 3, "stable_for_fermi_levels_eV": [0.39, 1.01], "net_spin_μB": 0, "structure": "One N lies 0.99 Å from a 6-fold site of Mg, with 3 O at 1.40 to 1.44 Å and 1 Mg at 2.18 Å. A 6-fold site of O is empty, 1.61 Å from the N. Of the host's other atoms, these have drawn apart: O–Mg from 2.10 to 3.19 Å and Mg–O from 2.10 to 3.19 Å.", "energy_eV": {"HSE06": 2114.059}, "of_which_Kumagai_Oba_correction_eV": 1.204, "nearest_atoms": ["N -0.72 0.00 0.37", "O -1.12 -1.21 -0.21", "O -1.12 1.21 -0.21", "O -1.35 0.00 1.66", "Mg 0.82 0.00 1.92", "Mg 0.77 -2.20 -0.34", "Mg 0.77 2.20 -0.34", "Mg 0.65 0.00 -2.67", "Mg 3.03 0.00 -0.36", "Mg -1.39 2.14 1.82", "Mg -1.39 -2.14 1.82", "O 0.71 2.06 1.73", "O 0.71 -2.06 1.73", "O 2.74 0.00 -2.41", "O 0.69 2.04 -2.40", "O 0.69 -2.05 -2.40", "O 2.78 2.04 -0.35", "O 2.78 -2.05 -0.35", "O 2.81 0.00 1.70"], "next_state_found": {"method": "HSE06", "higher_by_eV": {"HSE06": 0.18}, "net_spin_μB": 0, "structure": "One O lies between the sites, with 1 N at 1.26 Å, 4 O at 2.18 to 2.80 Å and 4 Mg at 2.19 to 2.78 Å. One N lies 0.94 Å from a 6-fold site of Mg, with 2 O at 1.26 Å and 1 Mg at 2.29 Å. One O lies between the sites, with 1 N at 1.26 Å, 4 O at 2.18 to 2.80 Å and 4 Mg at 2.19 to 2.78 Å. A 6-fold site of O is empty, 2.05 Å from the O, 1.27 Å from the N and 2.06 Å from the O. A 6-fold site of O is empty, 1.08 Å from the O, 2.31 Å from the N and 3.21 Å from the O. A 6-fold site of O is empty, 3.21 Å from the O, 2.30 Å from the N and 1.07 Å from the O."}}, {"method": "HSE06", "charge": 2, "stable_for_fermi_levels_eV": null, "net_spin_μB": 1, "structure": "One O lies between the sites, with 1 N at 1.35 Å, 3 Mg at 2.09 to 2.41 Å and 3 O at 2.32 to 2.68 Å. One N lies between the sites, with 2 O at 1.35 Å and 4 Mg at 2.46 to 2.48 Å. One O lies between the sites, with 1 N at 1.35 Å, 3 Mg at 2.09 to 2.40 Å and 3 O at 2.32 to 2.68 Å. A 6-fold site of Mg is empty, 1.21 Å from the O, 1.08 Å from the N and 1.23 Å from the O. A 6-fold site of O is empty, 2.06 Å from the O, 1.02 Å from the N and 2.08 Å from the O. A 6-fold site of O is empty, 1.03 Å from the O, 2.37 Å from the N and 3.29 Å from the O. A 6-fold site of O is empty, 3.28 Å from the O, 2.35 Å from the N and 1.01 Å from the O. Its largest moments, in μB, are 0.57 on N, 0.18 on O and 0.17 on O.", "energy_eV": {"HSE06": 2115.29}, "of_which_Kumagai_Oba_correction_eV": 0.433}, {"method": "HSE06", "charge": 1, "stable_for_fermi_levels_eV": [1.01, 2.01], "net_spin_μB": 2, "structure": "One N lies between the sites, with 1 O at 1.28 Å and 1 Mg at 2.16 Å. A 6-fold site of Mg is empty, 1.11 Å from the N. A 6-fold site of O is empty, 1.31 Å from the N. The two empty sites are 2.10 Å apart. Its largest moments, in μB, are 1.38 on N and 0.37 on O.", "energy_eV": {"HSE06": 2116.074}, "of_which_Kumagai_Oba_correction_eV": 0.073, "nearest_atoms": ["N -0.08 -0.40 0.00", "O -0.80 -1.46 0.00", "Mg 1.26 -2.10 0.00", "O -3.25 0.20 0.00", "O -0.99 2.44 0.00", "Mg 1.01 0.19 2.25", "Mg 1.02 0.19 -2.26", "Mg 1.02 2.47 0.00", "Mg 3.38 0.21 0.00", "O -1.00 0.19 2.29", "O -1.00 0.19 -2.29", "O 1.09 -1.89 -2.07", "O 1.09 -1.89 2.07", "Mg -1.01 -1.84 2.23", "Mg -1.01 -1.84 -2.22", "Mg -3.05 2.24 0.00", "O 3.12 0.19 -2.04", "O 3.13 0.19 2.05", "Mg -3.05 0.21 2.05", "Mg -1.02 2.24 -2.05", "Mg -1.02 2.24 2.05", "O 3.13 2.25 0.01", "Mg -3.06 0.21 -2.05", "O 1.08 2.25 -2.06", "O 1.08 2.25 2.06"], "next_state_found": {"method": "HSE06", "higher_by_eV": {"HSE06": 1.69}, "net_spin_μB": 0, "structure": "One N lies 0.89 Å from a 6-fold site of O, with 2 O at 1.50 to 1.51 Å and 4 Mg at 2.29 to 2.39 Å. A 6-fold site of Mg is empty, 1.21 Å from the N. Of the host's other atoms, these have drawn apart: O–Mg from 2.10 to 3.12 Å and Mg–O from 2.10 to 3.12 Å."}}, {"method": "HSE06", "charge": 0, "stable_for_fermi_levels_eV": null, "net_spin_μB": 1, "structure": "One N lies 0.67 Å from a 6-fold site of O, with 1 O at 1.41 Å and 3 Mg at 2.10 to 2.21 Å. A 6-fold site of Mg is empty, 1.56 Å from the N. Of the host's other atoms, these have drawn apart: Mg–O from 2.10 to 2.86 Å and Mg–O from 2.10 to 3.08 Å. Its largest moments, in μB, are 0.69 on N and 0.20 on O.", "energy_eV": {"HSE06": 2118.611}, "of_which_Kumagai_Oba_correction_eV": 0}, {"method": "HSE06", "charge": -1, "stable_for_fermi_levels_eV": [2.01, 2.25], "net_spin_μB": 2, "structure": "One N lies on a 6-fold site of O, with 5 Mg at 2.19 to 2.24 Å. A 6-fold site of Mg is empty, 2.07 Å from the N. Its largest moments, in μB, are 1.63 on N.", "energy_eV": {"HSE06": 2120.09}, "of_which_Kumagai_Oba_correction_eV": 0.287, "nearest_atoms": ["N 0.00 1.03 0.00", "Mg 0.04 1.01 2.19", "Mg -0.04 1.01 -2.19", "Mg -2.19 1.01 -0.04", "Mg 2.19 1.01 0.04", "O 0.00 -3.27 0.00", "Mg 0.00 3.28 0.00", "O -2.25 -1.02 -0.01", "O 2.25 -1.02 0.01", "O -0.01 -1.02 -2.25", "O 0.01 -1.02 2.25", "Mg 2.03 -1.03 -2.03", "Mg -2.03 -1.03 2.03", "Mg -2.03 -3.07 0.00", "Mg 2.03 -3.07 0.00", "Mg 0.00 -3.07 -2.04", "Mg 0.00 -3.07 2.04", "Mg -2.05 -1.04 -2.05", "Mg 2.05 -1.04 2.05", "O -2.07 1.07 2.07", "O 2.07 1.07 -2.07"]}, {"method": "HSE06", "charge": -2, "stable_for_fermi_levels_eV": [2.25, 4.38], "net_spin_μB": 1, "structure": "One N lies on a 6-fold site of O, with 5 Mg at 2.09 to 2.10 Å. A 6-fold site of Mg is empty, 2.14 Å from the N. Its largest moments, in μB, are 0.84 on N.", "energy_eV": {"HSE06": 2122.343}, "of_which_Kumagai_Oba_correction_eV": 0.945, "nearest_atoms": ["N 0.00 1.07 0.00", "Mg 0.00 0.97 2.08", "Mg -2.08 0.97 0.00", "Mg 2.08 0.97 0.00", "Mg 0.00 0.97 -2.08", "Mg 0.00 3.17 0.00", "O 0.00 -3.31 0.00", "O 0.00 -1.07 -2.25", "O 2.25 -1.07 0.00", "O -2.25 -1.07 0.00", "O 0.00 -1.07 2.25", "Mg 0.00 -3.10 -2.04", "Mg -2.04 -3.10 0.00", "Mg 2.04 -3.10 0.00", "Mg 0.00 -3.10 2.04", "Mg -2.04 -1.06 2.03", "Mg -2.03 -1.06 -2.04", "Mg 2.04 -1.06 -2.03", "Mg 2.03 -1.06 2.04"]}, {"method": "HSE06", "charge": -3, "stable_for_fermi_levels_eV": [4.38, 6.54], "net_spin_μB": 0, "structure": "One N lies on a 6-fold site of O, with 5 Mg at 1.98 to 2.00 Å. A 6-fold site of Mg is empty, 2.21 Å from the N.", "energy_eV": {"HSE06": 2126.725}, "of_which_Kumagai_Oba_correction_eV": 1.988, "nearest_atoms": ["N 1.10 0.00 0.00", "Mg 3.08 0.00 0.00", "Mg 0.92 -1.99 0.00", "Mg 0.91 0.00 1.99", "Mg 0.91 0.00 -1.99", "Mg 0.92 1.99 0.00", "O -3.35 0.00 0.00", "O -1.14 0.00 2.27", "O -1.13 -2.27 0.00", "O -1.13 2.27 0.00", "O -1.13 0.00 -2.27", "Mg -1.10 2.03 2.02", "Mg -1.10 2.03 -2.02", "Mg -1.10 -2.03 -2.03", "Mg -1.10 -2.03 2.03", "Mg -3.14 0.00 2.03", "Mg -3.14 -2.04 0.00", "Mg -3.14 0.00 -2.04", "Mg -3.14 2.04 0.00"]}], "search": {"charges_tried": [-5, -4, -3, -2, -1, 0, 1, 2, 3, 4, 5, 6, 7], "r2SCAN_relaxations_in_the_small_cell": 528, "r2SCAN_relaxations_in_the_main_cell": 64, "HSE06_relaxations": 28}, "host_crystal": {"lattice": "relaxed in r²SCAN", "primitive_cell_Å": ["2.1022 -2.1022 0.0000", "-2.1022 0.0000 -2.1022", "2.1022 2.1022 0.0000"], "atoms_Å": ["Mg 0.0000 0.0000 0.0000", "O 2.1022 0.0000 0.0000"], "static_permittivity_in_r2SCAN_xx_yy_zz": [9.8, 9.8, 9.8], "supercells": {"small": {"atoms": 78, "nearest_image_Å": 9.9}, "main": {"atoms": 160, "nearest_image_Å": 12.6, "matrix": [[1, 4, 5], [-1, -2, 3], [3, -2, -1]], "k_point": [0.23, -0.23, -0.25]}, "large": {"atoms": 350, "nearest_image_Å": 16}}}, "notes_on_the_results": {"notes_with_values_in_HSE06_unless_they_name_another_method": ["N_O–v_Mg(+5) has a charge correction of 3.7 eV, so its energy is less sure.", "N_O–v_Mg(+5) fits a point charge poorly, so its correction may be off by 0.2 eV, by a rough estimate.", "N_O–v_Mg(+3) is metastable: in r²SCAN the same atoms are 1.03 eV lower as another defect, which isn't counted and wasn't itself searched. There: One N lies 0.50 Å from a 6-fold site of Mg, with 2 O at 1.31 to 1.35 Å. A 6-fold site of O is empty, 2.40 Å from the N. Of the host's other atoms, these have drawn apart: Mg–O from 2.10 to 2.82 Å.", "In r²SCAN, at some Fermi levels, the atoms of N_O–v_Mg are lower as another defect of charge +3, which isn't counted. There: One N lies 0.50 Å from a 6-fold site of Mg, with 2 O at 1.31 to 1.35 Å. A 6-fold site of O is empty, 2.40 Å from the N. Of the host's other atoms, these have drawn apart: Mg–O from 2.10 to 2.82 Å.", "N_O(+4) has a charge correction of 2.9 eV, so its energy is less sure.", "v_Mg(+2) has another spin within 0.1 eV, so its spin is undecided."]}, "run_times": ["search of many r²SCAN relaxations, four at a time, in the small cell, 17 runs (77 to 78 atoms): 227 to 1,565 s each on 16 vCPUs (AMD EPYC).", "r²SCAN relaxation, in the main cell, 68 runs: 43 to 504 s each on 8 vCPUs (AMD EPYC, Intel Xeon).", "HSE06 band edges, in the primitive cell (2 atoms): 10 s on 32 vCPUs (AMD EPYC).", "r²SCAN band edges, in the primitive cell, 2 runs (2 atoms): 6 to 21 s each on 32 vCPUs (AMD EPYC).", "HSE06 relaxation, in the main cell, 29 runs: 5 to 20 s each on one H100.", "r²SCAN relaxation, in the large cell, 7 runs: 5 to 10 s each on one H100.", "PBE0 relaxation, in the main cell, 7 runs: 5 to 9 s each on one H100.", "PBE0 band edges, in the primitive cell (2 atoms): 7 s on 32 vCPUs (AMD EPYC)."]}